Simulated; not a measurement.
{"material": "amorphous Ga₉₅Mg₅ oxide", "nominal_atomic_percent": {"Ga": 38.38, "Mg": 2.02, "O": 59.6}, "how_its_cells_were_made": "The learned potential PET-MAD-S 1.6 cooled 6 melts of about 99 atoms (starting temperature 2700 to 3200 K) at 60 to 210 K/ps, with its pressure corrected to DFT's, to 45% of their starting temperature, and then to 300 K in a few ps. VASP, in r²SCAN+rVV10 without spin, then relaxed each glass's atoms and volume at 0 K. Springs kept the hot anions from pairing. So fast a quench leaves more disorder than a real glass has, and the composition may really crystallise or unmix.", "cell": "Number 4 of 6. One cell's values scatter about the glass's.", "atoms_in_the_cell": {"Ga": 38, "Mg": 2, "O": 59}, "structure": {"method": "A learned potential's quench, last relaxed in r²SCAN+rVV10 by our DFT code.", "cubic_cell_side_angstrom": 10.501, "positions_angstrom": {"Ga": [[3.6, 1.03, 2.5], [9.77, 0.94, 8.82], [8.65, 5.76, 8.62], [6.37, 9.4, 1.81], [0.75, 0.28, 3.82], [4.77, 3.05, 6.67], [9.76, 4.24, 0.37], [3.32, 7.86, 9.72], [6.59, 5.12, 5.79], [2.51, 7.03, 2.32], [0.47, 7.64, 10.37], [0.85, 4.53, 3.22], [3.36, 0.96, 9.95], [0.67, 1.84, 1.03], [1.37, 2.81, 8.51], [1.71, 3.15, 5.55], [1.48, 5.94, 7.84], [1.42, 9.68, 8.12], [7.41, 7.44, 4.3], [10.44, 7.93, 3.61], [6.24, 7.63, 9.88], [3.23, 0.28, 5.73], [4.29, 4.21, 3.47], [1.95, 7.84, 5.5], [9.47, 2.29, 5.52], [9.24, 9.63, 6.19], [7.87, 3.02, 8.13], [6.52, 0.59, 6.02], [5.35, 5.89, 1.4], [9.65, 10.0, 1.55], [7.72, 4.2, 3.03], [4.55, 9.02, 3.92], [3.91, 4.35, 9.4], [5.69, 2.75, 0.96], [7.49, 1.39, 3.28], [8.74, 6.77, 1.34], [6.54, 0.31, 9.29], [6.51, 8.14, 7.17]], "Mg": [[9.64, 5.56, 5.76], [4.36, 6.3, 7.23]], "O": [[2.63, 6.54, 6.54], [4.66, 10.02, 2.29], [0.84, 6.33, 2.72], [6.03, 0.99, 4.29], [9.43, 8.37, 0.57], [7.97, 1.42, 9.23], [2.1, 7.76, 0.7], [0.14, 2.88, 9.88], [3.09, 9.79, 9.24], [6.29, 2.13, 7.17], [1.21, 1.01, 8.36], [0.67, 3.65, 1.63], [8.23, 2.85, 4.22], [5.19, 4.37, 0.2], [0.32, 7.05, 5.2], [7.89, 10.33, 2.3], [4.81, 4.49, 7.79], [3.06, 2.72, 9.33], [1.69, 4.03, 7.22], [7.27, 2.61, 1.84], [10.17, 5.88, 7.61], [6.51, 9.98, 7.61], [6.02, 4.89, 2.84], [8.27, 4.21, 9.59], [10.3, 0.42, 0.07], [0.04, 4.08, 4.87], [6.05, 8.13, 3.23], [5.82, 6.81, 5.97], [2.65, 0.44, 3.94], [4.94, 7.72, 8.44], [2.12, 9.47, 6.41], [4.67, 7.4, 0.46], [9.51, 2.46, 7.4], [7.88, 8.38, 5.84], [0.63, 9.25, 2.5], [6.58, 9.38, 10.47], [2.44, 1.13, 1.06], [4.75, 9.72, 5.6], [0.69, 1.6, 5.27], [9.95, 6.05, 10.3], [2.82, 5.83, 9.2], [3.71, 5.66, 2.35], [5.18, 4.07, 5.17], [9.93, 9.77, 7.88], [7.92, 5.64, 4.58], [8.94, 4.97, 1.93], [3.3, 2.03, 6.27], [5.23, 1.33, 10.26], [4.45, 2.64, 2.38], [2.5, 3.91, 4.05], [10.24, 1.19, 2.56], [7.8, 4.65, 7.07], [10.39, 9.49, 4.82], [8.72, 7.65, 3.01], [7.01, 6.65, 0.79], [1.37, 7.89, 8.75], [7.52, 7.23, 8.54], [2.98, 8.0, 3.9], [8.38, 0.67, 5.66]]}}, "density": {"method": "The volume that VASP's r²SCAN+rVV10 gave after the learned potential's quench.", "known_error": "It was 4% from the measured density (root mean square) in 45 oxide glasses and dense films.", "g_per_cm3": 5.22}, "thermal_conductivity": {"method": "Calculated by the harmonic theory of Allen and Feldman, in r²SCAN+rVV10 without spin, by our plane-wave PAW DFT code. That relaxed the cell's atoms again at its volume, to 0.003 eV/Å, and found its force constants by perturbation theory, at 500 eV and Γ. They were interpolated to 4×4×4 wavevectors, with the long-ranged forces of the Born charges. A mode's diffusivity sums its couplings to the others by the heat flux, and we gave that sum's delta function a Gaussian's standard deviation of 1.1 meV, which is four spacings of the lower half of the modes. The modes have Bose–Einstein statistics, and the structure is frozen at every temperature. Anharmonicity, the long free paths of sound waves, any electrons' heat and a film's interfaces are left out.", "known_error": "It usually reads low, and it failed its check on films. For about 55 bulk oxide glasses at room temperature, it gave a median 0.8 of the measured value, and 0.65 to 1.1 for eight in ten. About a quarter of those were measured as diffusivities, which we multiplied by our own heat capacities. For 19 oxide and nitride films the median was 0.8 too, but that range was 0.5 to 1.6, and it predicted the changes between one laboratory's films no better than assuming none. In–Zn and In–Ga–Zn oxides read 0.45 to 0.75, and no oxide of Hf or Zr could be checked. Other temperatures are nearly unchecked, and the cold values can be much lower still, as Si₃N₄'s was at 100 K.", "at_300_k_w_per_m_k": 0.937, "along_x_y_and_z_at_300_k_w_per_m_k": [0.889, 0.973, 0.95], "by_temperature_w_per_m_k": {"100 K": 0.505, "150 K": 0.683, "200 K": 0.8, "250 K": 0.881, "300 K": 0.937, "400 K": 1.01, "500 K": 1.05, "600 K": 1.07}}, "dielectric_response": {"method": "Perturbation theory in r²SCAN+rVV10 by our DFT code, on a shifted 2×2×2 mesh, with the ions' part from the harmonic modes at Γ. One soft mode can dominate that part in a cell.", "known_error": "These weren't themselves checked against measurements. In 356 oxide cells both constants were a median 2% above those of a method in VASP, whose static constant erred by about 25% against measured oxides. That one was 1.6 to 1.8 times too high for five of nine films with much La or Zr, and only 0.4 to 0.6 of the four highest measured constants, those of Nb₂O₅, SrTa₂O₆, LaLuO₃ and a bismuth borate.", "electronic_dielectric_constant": 3.57, "static_dielectric_constant": 11.1, "mean_born_charges_e": {"Ga": 2.97, "Mg": 2.03, "O": -1.98}}, "notes_on_the_results": {"remarks": ["1 of the 6 melts showed Bragg peaks at first, and ended amorphous only when cooled again, faster."]}, "run_times": ["r²SCAN+rVV10 relaxation, perturbation theory with a field and Allen–Feldman sums in our DFT code (99 atoms): 535 s on 16 vCPUs (AMD EPYC)."]}